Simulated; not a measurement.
{"formula": "MgGe(SO4)3", "space_group": "R3c", "property": "dielectric response", "method": {"name": "r²SCAN perturbation theory, at 0 K", "program": "dft", "known_error": "In our tests against measurements, in r²SCAN, electronic permittivities of main-group and closed-shell compounds were typically 4% too high (65 crystals), and static ones under 20 were 4% off (85, mostly measured at room temperature)."}, "notes": ["The indices and the reflectance, at normal incidence, hold well below the gap and above the vibrations, and the polarisability is by Clausius and Mossotti's relation. A single permittivity is a mean over directions, and the single index and the reflectance follow from the mean electronic permittivity. The principal indices are listed lowest first, and the birefringence is their spread.", "Tensors have x along a and y in the plane of a and b, and a Born tensor is that of the atom at its site's listed position, with a row for each direction of the field. An element's sites are numbered in the structure's order.", "The listed frequencies are harmonic, at Γ and transverse, with each degenerate set given once. Stability away from Γ wasn't calculated.", "The static permittivity is for a cell that keeps its shape, so it leaves out any part from a piezoelectric strain.", "The remaining notes are on the crystal's structure and ground state.", "The gap in r²SCAN is typically 20 to 30% too narrow, by our tests."], "caution": "The crystal's structure or ground state is in some doubt; see the notes after the results.", "structure": {"cell": {"a": 8.139, "c": 22.682}, "sites": [["Mg", "6a", 0, 0, 0.0018], ["Ge", "6a", 0, 0, 0.2024], ["S", "18b", 0.0625, 0.3688, 0.2724], ["O", "18b", 0.0537, 0.2137, 0.5592], ["O", "18b", 0.0902, 0.207, 0.2543], ["O", "18b", 0.1009, 0.463, 0.6242], ["O", "18b", 0.1988, 0.4431, 0.3247]], "relaxed_in": "r²SCAN", "starting_structure": "a calculated one from the Materials Project"}, "values": {"static_permittivity": 6.28, "electronic_permittivity": 2.51, "ionic_permittivity": 3.78, "refractive_index": 1.58, "principal_refractive_indices": [1.581, 1.581, 1.588], "birefringence": 0.007, "reflectance_below_the_gap": 0.051, "electronic_polarisability_Å3_per_formula_unit": 17.3, "static_permittivity_tensor": [[6.2, 0, 0], [0, 6.2, 0], [0, 0, 6.46]], "electronic_permittivity_tensor": [[2.5, 0, 0], [0, 2.5, 0], [0, 0, 2.52]], "born_charges_e": [{"site": "Mg", "mean": 2.42, "tensor": [[2.42, 0.02, 0], [-0.02, 2.42, 0], [0, 0, 2.42]]}, {"site": "Ge", "mean": 4.65, "tensor": [[4.55, -0.48, 0], [0.48, 4.55, 0], [0, 0, 4.84]]}, {"site": "S", "mean": 3.8, "tensor": [[3.53, 0.15, -0.04], [-0.04, 4.15, 0.69], [-0.35, 0.59, 3.73]]}, {"site": "O1", "mean": -1.33, "tensor": [[-1.35, 0.34, 0.47], [0.28, -1.11, -0.3], [0.37, -0.33, -1.53]]}, {"site": "O2", "mean": -1.73, "tensor": [[-1.25, 0.66, 0.34], [0.9, -2.56, -0.86], [0.59, -1.05, -1.39]]}, {"site": "O3", "mean": -1.38, "tensor": [[-1.01, -0.3, -0.21], [-0.33, -2.07, -0.44], [-0.29, -0.54, -1.07]]}, {"site": "O4", "mean": -1.71, "tensor": [[-1.28, -0.41, -0.59], [-0.62, -1.7, -1.05], [-0.71, -0.82, -2.16]]}], "infrared_active_frequencies_cm-1": [58, 76, 103, 131, 137, 139, 159, 171, 173, 192, 198, 205, 214, 236, 244, 269, 326, 330, 336, 346, 394, 395, 411, 427, 444, 478, 484, 486, 560, 574, 576, 593, 614, 614, 665, 674, 687, 876, 946, 949, 1033, 1037, 1090, 1198, 1214, 1274, 1280, 1304, 1312], "permittivity_that_each_adds": [0.14, 0.02, 0.02, 0.04, 0.06, 0.01, 0.01, 0.08, 0.01, 0.0, 0.22, 0.16, 0.5, 0.06, 0.42, 0.06, 0.02, 0.42, 0.23, 0.17, 0.16, 0.0, 0.21, 0.0, 0.01, 0.01, 0.0, 0.0, 0.02, 0.0, 0.02, 0.0, 0.0, 0.0, 0.01, 0.01, 0.02, 0.0, 0.17, 0.17, 0.06, 0.04, 0.01, 0.03, 0.06, 0.02, 0.0, 0.04, 0.04], "other_optical_frequencies_cm-1": [77, 163, 181, 221, 256, 268, 333, 369, 445, 494, 580, 618, 688, 1021, 1169, 1215, 1384], "highest_polar_longitudinal_frequency_cm-1": 1350}, "ground_state": {"method": "r²SCAN", "program": "dft", "energy_above_hull_meV_per_atom": 3, "magnetic_order": "none"}, "notes_on_the_results": {"notes": ["Of the 3.78 that the ions add to the mean permittivity, 0.50 comes from the vibration at 214 cm⁻¹ (kinetic energy 61% O, 27% Ge and 11% S), 0.42 from that at 330 cm⁻¹ (56% Mg and 34% O) and 0.42 from that at 244 cm⁻¹ (76% O, 11% Mg and 10% Ge). The lowest vibration that adds 0.1 or more is at 58 cm⁻¹ (94% O), and adds 0.14. The polar vibrations' mean frequency, weighted by what each adds and taken over inverse squares, is 199 cm⁻¹.", "The lowest optical vibration's kinetic energy is 94% O, and the highest one's 58% O and 42% S.", "The remaining notes are on the crystal's structure and ground state.", "The crystal's relaxation moved far from the starting structure."]}, "run_times": {"this_property": ["r²SCAN DFPT Γ-point phonons, permittivity and Born charges with their ground state (34 atoms, 25 k-points, further k-points of its own for the field's response): 91 s on 16 vCPUs (AMD EPYC)."]}}